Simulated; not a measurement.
{"formula": "ZrPN3", "space_group": "C2/c", "property": "orbital make-up of the electronic states", "method": {"name": "r²SCAN, with Löwdin's projections of the states", "program": "our DFT code", "known_error": "In our tests on 61 crystals, our DFT code and VASP agreed within 0.05 eV on a centre and 1 point on a share nine times in ten, but another choice of orbitals often changes a share by 10 to 60% of itself, and typically moves a centre by 0.1 eV, or by 0.3 for an early metal's d and 0.7 for a metal's p."}, "notes": ["Our DFT code projects the states on free atoms' orbitals, made orthogonal by Löwdin's method, and our own script averages over energy, so counts and shares are approximate.", "A shell's centre is the mean energy of the middle 80% of its filled states, over all its element's atoms, and its marks are the means around their 10% and 90% points. Its count includes its share of the bonds, so a formally empty shell has one too.", "What a shell has below the lowest energy that is counted, as in the 2s bands of N, O and F, is left out, so its count can be short.", "Energies are from the valence-band top, and states are counted down to −12 eV. A shell may have gaps between its marks, so its centre is a mean and needn't be a level. Weight in a distant band can pull a mark far out, and the centre too.", "The shares of the highest filled and the lowest empty state are means over any states that are degenerate with them. Those within 0.3 eV can differ, since a flatter band nearby can outweigh that state.", "The rest of the states lies in shells that aren't named, such as most elements' outer s, or in no orbital, as between the atoms. Most metals' empty p shells aren't projected on, so their neighbours' counts and shares take in part of that weight.", "The remaining notes are on the crystal's structure and ground state.", "The gap in r²SCAN is typically 20 to 30% too narrow, by our tests."], "structure": {"cell": {"a": 9.821, "b": 8.862, "c": 5.261, "beta": 105.36}, "sites": [["Zr", "4e", 0, 0.1034, 0.25], ["Zr", "4e", 0, 0.6739, 0.25], ["P", "8f", 0.2097, 0.4079, 0.2533], ["N", "8f", 0.1211, 0.1043, 0.6561], ["N", "8f", 0.1285, 0.2578, 0.1343], ["N", "8f", 0.1435, 0.4698, 0.5002]], "relaxed_in": "r²SCAN", "starting_structure": "a calculated one from the Alexandria database"}, "values": {"filled_shells": {"Zr 4d": {"electrons_per_atom": 2.0, "centre_eV": -3.38, "lower_mark_eV": -6.4, "upper_mark_eV": -1.1}, "P 3p": {"electrons_per_atom": 1.3, "centre_eV": -6.08, "lower_mark_eV": -9.3, "upper_mark_eV": -3.0}, "N 2p": {"electrons_per_atom": 4.3, "centre_eV": -3.11, "lower_mark_eV": -6.9, "upper_mark_eV": -0.7}}, "shares_within_0.3_eV_of_the_valence_band_top_percent": {"N 2p": 90, "Zr 4d": 4, "P 3p": 1, "the rest": 5}, "shares_within_0.3_eV_of_the_conduction_band_bottom_percent": {"Zr 4d": 79, "N 2p": 11, "P 3p": 3, "the rest": 7}, "shares_of_the_highest_filled_state_percent": {"N 2p": 93, "Zr 4d": 2, "P 3p": 1, "the rest": 4}, "shares_of_the_lowest_empty_state_percent": {"Zr 4d": 82, "N 2p": 8, "P 3p": 4, "the rest": 7}}, "ground_state": {"method": "r²SCAN", "program": "our DFT code", "energy_above_hull_meV_per_atom": 0, "magnetic_order": "none"}, "run_times": {"this_property": ["Our DFT code, r²SCAN single point with density of states (20 atoms, 80 k-points, 891-point k-mesh for the density of states): 27 s on 16 vCPUs (AMD EPYC)."]}}